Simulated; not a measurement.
{"formula": "C15H14BrMnN2O3S", "space_group": "P-1", "property": "magnetic ground state among collinear orders", "method": {"name": "r²SCAN+rVV10", "program": "dft", "known_error": "On insulators without a U in our tests, it told rightly whether a magnet has a net moment or is an antiferromagnet in 124 of 135, missed measured ordered moments by 0.4 μB on average, and gave an order to 9 of 22 that really have none. Its competing phases and elements may have used any of our builds. Put on one zero, their energies agreed within 0.13 meV per atom in nine of ten, but about one magnetic run in fifty ended in another state."}, "notes": ["In a crystal of molecules, the gap in r²SCAN+rVV10 was typically 35 to 45% narrower than by G₀W₀ in our tests."], "values": {"magnetic_order": "none", "kind_of_order_is_decided_in_this_method": true, "net_moment_μB_per_formula_unit": 0.0}, "structure": {"cell": {"a": 6.482, "b": 7.658, "c": 16.648, "alpha": 84.52, "beta": 87.72, "gamma": 71.76}, "sites": [["N", "2i", 0.0153, 0.3677, 0.3594], ["N", "2i", 0.2698, 0.4259, 0.2361], ["H", "2i", 0.0515, 0.7022, 0.2244], ["H", "2i", 0.0232, 0.8017, 0.5405], ["H", "2i", 0.0516, 0.4723, 0.8033], ["H", "2i", 0.1969, 0.9447, 0.9505], ["H", "2i", 0.2298, 0.3305, 0.1261], ["H", "2i", 0.2292, 0.1764, 0.6737], ["H", "2i", 0.3015, 0.5574, 0.4754], ["H", "2i", 0.371, 0.5213, 0.3375], ["H", "2i", 0.3232, 0.4459, 0.8911], ["H", "2i", 0.4083, 0.2337, 0.5418], ["H", "2i", 0.4219, 0.6323, 0.2437], ["H", "2i", 0.3999, 0.156, 0.9971], ["H", "2i", 0.5023, 0.2992, 0.1519], ["H", "2i", 0.4146, 0.598, 0.7267], ["Mn", "2i", 0.2493, 0.1737, 0.3015], ["C", "2i", 0.0497, 0.5605, 0.2403], ["C", "2i", 0.0458, 0.4598, 0.6778], ["C", "2i", 0.0769, 0.6625, 0.5692], ["C", "2i", 0.1979, 0.9819, 0.356], ["C", "2i", 0.1945, 0.3134, 0.6432], ["C", "2i", 0.2327, 0.5242, 0.5329], ["C", "2i", 0.2717, 0.8346, 0.9957], ["C", "2i", 0.2914, 0.3457, 0.57], ["C", "2i", 0.3383, 0.3965, 0.1498], ["C", "2i", 0.3443, 0.5632, 0.097], ["C", "2i", 0.4223, 0.5, 0.2752], ["C", "2i", 0.4358, 0.0252, 0.2361], ["C", "2i", 0.4571, 0.1539, 0.3702], ["C", "2i", 0.4799, 0.7785, 0.0238], ["C", "2i", 0.4792, 0.3761, 0.9188], ["O", "2i", 0.1661, 0.8566, 0.3927], ["O", "2i", 0.4055, 0.8754, 0.5831], ["O", "2i", 0.4472, 0.0721, 0.8059], ["S", "2i", 0.1267, 0.6978, 0.0394], ["Br", "2i", 0.0439, 0.8423, 0.7932]], "relaxed_in": "r²SCAN+rVV10", "starting_structure": "a measured one from the Crystallography Open Database"}, "ground_state": {"method": "r²SCAN+rVV10", "program": "dft", "energy_above_hull_meV_per_atom": 259}, "notes_on_the_results": {"notes": ["Its volume ends 7% smaller than in the measured structure from which it began. The calculation leaves out thermal and zero-point expansion.", "No moments survive from a start with parallel spins."]}}